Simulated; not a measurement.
{"formula": "C12H17ClFNO", "space_group": "P2_1", "property": "effective masses", "method": {"name": "r²SCAN+rVV10 without spin–orbit coupling or phonons, as the bare bands' conductivity masses, averaged over each edge's carriers at 300 K", "program": "The DFT code and BoltzTraP2 26.3.1"}, "notes": ["A carrier's mass is the harmonic mean over directions.", "The distance to the next band is the least at one k-point, among the states within 0.1 eV of the edge.", "A density-of-states mass gives the effective density of states at 300 K, and can lie under the conductivity mass where a band isn't parabolic.", "Values are capped at 50 mₑ. A heavier mass is only rough, and the interpolation's noise can make it far too light.", "Coordinates of k are in the reciprocal axes of the conventional cell.", "The remaining notes are on the crystal's structure and ground state.", "In a crystal of molecules, the gap in r²SCAN+rVV10 was typically 35 to 45% narrower than by G₀W₀ in our tests."], "values": {"electron_mass_mₑ": 6.8, "electron_masses_by_direction_mₑ": {"along b": 2.5, "along a": 28, "normal to the ab plane": "over 50"}, "electron_density_of_states_mass_mₑ": 6.7, "effective_density_of_conduction_states_at_300_K_per_cm3": 4.3e+20, "conduction_bottom_at": "Γ", "distance_to_the_next_conduction_band_eV": 0.4, "hole_mass_mₑ": 26, "hole_masses_by_direction_mₑ": {"along b": 9.5, "at 13° from c": "over 50", "at 13° from the normal to the bc plane": "over 50"}, "hole_density_of_states_mass_mₑ": 13, "effective_density_of_valence_states_at_300_K_per_cm3": 1.2e+21, "valence_top_at": "zone-boundary point k = (0, 0, 0.5)", "distance_to_the_next_valence_band_eV": 0.01}, "structure": {"cell": {"a": 7.678, "b": 5.866, "c": 12.879, "beta": 96.36}, "sites": [["C", "2a", 0.037, 0, 0.1652], ["C", "2a", 0.0503, 0.443, 0.6508], ["C", "2a", 0.0926, 0.8566, 0.089], ["C", "2a", 0.1006, 0.4153, 0.7691], ["C", "2a", 0.1139, 0.2153, 0.1792], ["C", "2a", 0.1269, 0.8385, 0.3866], ["C", "2a", 0.188, 0.3285, 0.5923], ["C", "2a", 0.2221, 0.9234, 0.0281], ["C", "2a", 0.2459, 0.2843, 0.1201], ["C", "2a", 0.2816, 0.5229, 0.7979], ["C", "2a", 0.297, 0.1357, 0.0459], ["C", "2a", 0.418, 0.4012, 0.7417], ["H", "2a", 0.0344, 0.6889, 0.0769], ["H", "2a", 0.0436, 0.6255, 0.6314], ["H", "2a", 0.0743, 0.3318, 0.2376], ["H", "2a", 0.1143, 0.2317, 0.7842], ["H", "2a", 0.1545, 0.8585, 0.4717], ["H", "2a", 0.1639, 0.3592, 0.5084], ["H", "2a", 0.1892, 0.1452, 0.6067], ["H", "2a", 0.2428, 0.5447, 0.3672], ["H", "2a", 0.2298, 0.9305, 0.3511], ["H", "2a", 0.2657, 0.8131, 0.969], ["H", "2a", 0.2787, 0.7048, 0.7778], ["H", "2a", 0.3089, 0.449, 0.1322], ["H", "2a", 0.3209, 0.5081, 0.8816], ["H", "2a", 0.3903, 0.5755, 0.6016], ["H", "2a", 0.4276, 0.2213, 0.7632], ["H", "2a", 0.4519, 0.3063, 0.5898], ["H", "2a", 0.4532, 0.9802, 0.2429], ["O", "2a", 0.1229, 0.6047, 0.3579], ["N", "2a", 0.3692, 0.4099, 0.6264], ["Cl", "2a", 0.4943, 0.4048, 0.3958], ["F", "2a", 0.4261, 0.1993, 0.988]], "relaxed_in": "r²SCAN+rVV10", "starting_structure": "a measured one from the Crystallography Open Database"}, "ground_state": {"method": "r²SCAN+rVV10", "program": "dft", "energy_above_hull_meV_per_atom": 151, "magnetic_order": "none"}, "notes_on_the_results": {"notes": ["The conduction band comes within 0.02 eV of its bottom at the zone-boundary point k = (0, 0, 0.5) too.", "Electrons, whose edge lies at Γ: 2.45 mₑ along b, 27.8 along a and 1800 normal to the ab plane, with a harmonic mean of 6.76. Their band comes within 0.02 eV of that edge at the zone-boundary point k = (0, 0, 0.5), where the gap counts as direct. Their density-of-states mass, with all bands and valleys, is 6.65 mₑ. At the edge's own wavevector, the next band lies 0.61 eV higher. Among the states within 0.1 eV of the edge, that vertical distance falls to about 0.40 eV.", "Holes, whose edge lies at the zone-boundary point k = (0, 0, 0.5): 9.49 mₑ along b, 120 at 13° from c and 870 at 13° from the normal to the bc plane, with a harmonic mean of 26.2. Their density-of-states mass, with all bands and valleys, is 13.0 mₑ. At the edge's own wavevector, the next band lies 0.22 eV lower. Among the states within 0.1 eV of the edge, that vertical distance falls to about 0.01 eV.", "The remaining notes are on the crystal's structure and ground state.", "Its volume ends 6% smaller than in the measured structure from which it began. The calculation leaves out thermal and zero-point expansion."], "on_the_method": {"known_error": "We have no test on crystals of molecules or on bands as narrow as its electrons' and holes', whose masses depend strongly on the functional, and whose real carriers often hop as small polarons."}}, "run_times": {"this_property": ["r²SCAN+rVV10 single point with band energies, 5 runs (66 atoms, 18 k-points): from 14 s (bands at 2 k-points) to 2.0 min (bands at 320 k-points) on 16 vCPUs (AMD EPYC), summing to 5.1 min.", "BoltzTraP2, band interpolation and Boltzmann transport (66 atoms, 8 bands, 162 irreducible k-points): 3 s on 4 vCPUs (Intel Xeon).", "Together these used 81 vCPU-minutes."]}}